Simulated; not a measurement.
{"material": "amorphous SiO₂/largely crystalline HfO₂ with an oxide layer of 50% Eu and 50% Nb", "family": "dipole layers between amorphous silica and largely crystalline hafnia", "design": {"dopant": "Eu", "codopant": "Nb", "share": 50}, "added_cations_1e14_per_cm2": {"Eu": 3.63, "Nb": 3.63}, "method": "Learned potentials made this structure. NEP89 quenched the two films, and PET-MAD relaxed them, and then, with every mass set to 25 u, melted the middle of the stack at 5000 K, held it at 3200 K for 4.5 ps, cooled it to 1400 K in 9 ps and then to 100 K, and relaxed it. r²SCAN in VASP at 420 eV (PAW, Γ point, dipole correction) then relaxed it for up to 12 steps, towards 0.12 eV/Å. Atoms tagged 0 stayed where the potentials put them, and those tagged 2 moved as one body. A threshold shift is the vacuum step of a blank, which is the same stack with a layer of HfO₂, less this stack's. The learned potential is poor for open 4f shells, so it melted Y in place of Eu, and only the DFT relaxation tells the two apart. There Eu is trivalent, with its 4f electrons held in the core, so their levels are left out of the gap. Our DFT code has no PAW file of Eu, Gd or Yb with 4f in the core, so VASP calculated these cells. The undoped ones are our DFT code's.", "check_against_measurements": "This method missed its check: for six elements, differences between mean shifts were 0.32 V off, where 0.25 was allowed and predicting no change gives 0.44. That supports a large change's direction, and not its size. The other quantities are unchecked. No measured shift was compared for Eu. No measured shift was compared for Nb.", "limits": "There is no silicon channel, gate metal or fixed charge, and the layer was put at the interface by hand. The potentials have no explicit long-range electrostatics. PET-MAD's energies favour large dipoles more than r²SCAN's do, so it probably exaggerates differences between layers. The slab's free faces can set its gap. The melt's height is fixed by an assumed volume for each oxide, which the added thickness mostly repeats.", "note": "This is one small glass. Its step scatters from glass to glass by 0.6 to 1.2 V, depending on the layer, so only the mean of many is a prediction. A state's shares are of its weight inside VASP's PAW spheres, and another division would give other shares.", "zero_of_the_shifts": "The blank only adds HfO₂ to HfO₂, which should shift nothing, yet its vacuum step lies 0.26 ± 0.05 V from that of the stack with no layer, for an unknown cause. So the zero of these shifts is unsure by about that much, and those from the blank were mostly more negative than the measured ones. This layer's mean shift is negative from the blank and positive from the stack with no layer, so the calculation doesn't show which way it moves a threshold.", "threshold_shift_of_all_cells_V": {"mean": -0.213, "standard_error": 0.067, "cells": 127, "mean_from_the_stack_with_no_layer": 0.052}, "r2SCAN": {"vacuum_step_hafnia_less_silica_eV": -0.947, "slab_gap_eV": 3.245, "highest_filled_state_shares": {"O": 0.91, "Si": 0.0, "Hf": 0.09, "Eu": 0.0, "Nb": 0.0}, "lowest_empty_state_shares": {"O": 0.15, "Si": 0.0, "Hf": 0.04, "Eu": 0.01, "Nb": 0.79}, "threshold_shift_V": -0.678, "largest_force_left_eV_per_angstrom": 0.212, "dopants": {"Eu": {"effective_coordination_number": 4.91, "oxygen_bond_angstrom": 2.292, "share_of_its_oxygens_on_Si": 0.45, "share_of_its_oxygens_on_Hf": 0.4}, "Nb": {"effective_coordination_number": 4.82, "oxygen_bond_angstrom": 1.945, "share_of_its_oxygens_on_Si": 0.18, "share_of_its_oxygens_on_Hf": 0.53}}, "Si_O_Si_bridges": 43, "oxygens_on_one_Si": 10, "O_O_bonds": 0}, "structure_from_the_learned_potentials": {"cell_angstrom": [10.5, 10.5, 30.0], "elements": "O Si O O O O O O O O O O O Si Si Si O O Si Si O O O O Si Si O Si Si O Si O Si O O O O Si O Si Si O O O Si O O O O O Si O O O O O O O Si O Si O Si O O Si Si Si Si O O O O Hf O O O Hf O O O Hf O O Hf O O Hf Hf O O Hf O O O O Hf O O O O Hf Hf O Hf O Hf Hf O Hf O O O Hf O O Hf O O Hf O O O Hf Hf O Hf O O O O Hf Hf O O Hf O O O O O Hf O O Eu Nb O Nb O Nb O Nb O O O O O O Eu O O O O O Eu O O Eu", "tags": "100110001110111100110010000011100110110001111101011010011110000111001100121121222111221122211111122121222221211212221121221121112212211221112221111111111111111111111111", "positions_angstrom": [[9.492, 7.268, 12.247], [8.002, 7.991, 6.266], [7.133, 3.147, 7.637], [8.003, 6.453, 9.631], [1.022, 6.343, 10.645], [8.863, 3.274, 5.73], [6.727, 7.056, 5.88], [1.797, 2.548, 8.716], [0.806, 8.841, 11.569], [5.094, 6.566, 13.003], [5.927, 5.339, 10.713], [3.029, 1.208, 6.802], [9.166, 10.06, 12.605], [3.484, 2.753, 12.488], [0.273, 3.284, 12.06], [0.974, 7.147, 14.777], [7.755, 9.486, 5.605], [6.931, 1.698, 5.38], [4.796, 5.474, 11.9], [1.726, 9.861, 14.355], [6.109, 5.636, 8.012], [7.339, 0.576, 7.741], [10.459, 3.138, 10.496], [2.779, 5.827, 8.618], [5.842, 5.8, 6.425], [6.678, 1.872, 8.508], [9.803, 2.257, 8.185], [6.895, 0.259, 6.182], [4.528, 8.836, 9.638], [1.373, 6.606, 13.288], [0.296, 6.284, 12.122], [10.271, 7.116, 8.397], [10.006, 3.238, 6.867], [9.522, 0.781, 15.063], [4.494, 4.0, 12.537], [5.298, 10.439, 6.184], [6.624, 1.647, 10.154], [5.487, 0.993, 11.177], [10.113, 4.796, 7.312], [2.876, 5.554, 7.018], [8.895, 7.682, 9.056], [4.898, 9.967, 10.772], [3.98, 1.748, 11.247], [1.995, 0.171, 15.685], [9.726, 8.807, 11.686], [9.843, 2.238, 12.882], [8.03, 8.326, 7.851], [3.43, 5.775, 11.108], [1.516, 6.285, 6.433], [2.991, 9.294, 13.529], [9.909, 0.734, 13.484], [4.183, 9.732, 8.35], [6.018, 0.98, 12.689], [0.881, 2.665, 6.218], [4.234, 6.1, 6.295], [9.042, 8.81, 10.2], [0.61, 8.725, 14.66], [3.078, 8.15, 10.065], [2.516, 6.537, 10.065], [3.01, 3.944, 6.825], [10.464, 6.344, 6.974], [6.355, 4.455, 5.61], [4.367, 0.51, 7.388], [10.312, 4.771, 12.438], [0.749, 0.658, 10.091], [6.412, 6.253, 9.479], [2.219, 2.569, 7.136], [7.271, 3.165, 6.024], [0.41, 2.046, 9.397], [5.634, 7.703, 9.513], [9.401, 7.14, 5.968], [5.075, 1.674, 8.29], [7.582, 9.824, 20.571], [9.217, 10.088, 24.192], [4.011, 9.93, 20.576], [2.792, 10.425, 18.474], [5.716, 8.625, 22.798], [9.41, 6.109, 20.482], [2.216, 0.848, 22.612], [2.217, 3.373, 22.8], [7.467, 0.882, 24.567], [7.532, 8.454, 19.019], [0.68, 4.854, 20.413], [2.254, 2.336, 19.168], [7.466, 7.506, 23.088], [3.965, 6.132, 24.559], [4.376, 8.608, 16.837], [4.284, 3.218, 19.164], [2.217, 10.09, 24.193], [3.968, 8.94, 24.619], [9.215, 0.842, 22.609], [5.778, 0.525, 20.493], [7.451, 1.941, 20.938], [3.456, 3.293, 17.246], [4.477, 0.95, 16.227], [7.487, 6.999, 20.863], [7.41, 3.09, 19.143], [3.967, 0.882, 24.563], [2.217, 8.623, 22.801], [5.624, 9.612, 14.713], [5.717, 6.099, 22.607], [2.139, 6.295, 20.466], [3.966, 2.257, 23.092], [9.216, 3.368, 22.803], [5.717, 4.842, 24.188], [7.464, 3.692, 24.618], [3.965, 7.508, 23.09], [0.379, 3.254, 19.137], [7.466, 8.94, 24.615], [3.948, 8.692, 18.826], [5.778, 1.818, 18.946], [0.468, 3.689, 24.618], [6.064, 4.204, 20.265], [5.718, 10.091, 24.192], [9.218, 8.619, 22.8], [0.464, 6.13, 24.568], [9.338, 0.519, 20.485], [3.923, 7.247, 21.001], [9.22, 6.092, 22.607], [2.238, 0.666, 20.45], [2.211, 6.096, 22.609], [3.967, 3.692, 24.618], [0.456, 2.056, 20.983], [2.542, 1.367, 17.103], [0.466, 7.503, 23.093], [2.488, 7.26, 18.704], [5.568, 6.077, 20.504], [8.225, 2.857, 17.102], [0.467, 8.939, 24.62], [7.466, 6.133, 24.56], [7.474, 5.413, 15.845], [2.216, 4.84, 24.191], [7.465, 2.255, 23.093], [5.945, 4.106, 17.873], [3.631, 5.063, 19.601], [0.467, 2.254, 23.092], [5.716, 3.374, 22.798], [0.456, 7.336, 20.98], [4.073, 2.035, 20.923], [0.56, 10.093, 20.337], [5.719, 0.848, 22.611], [9.217, 4.84, 24.192], [0.464, 0.88, 24.564], [9.236, 2.009, 19.126], [2.238, 10.233, 11.345], [6.069, 9.655, 16.606], [5.715, 7.352, 18.999], [5.988, 4.444, 16.043], [2.374, 6.991, 15.583], [9.083, 1.192, 16.936], [1.9, 3.052, 12.305], [5.395, 1.204, 14.593], [4.597, 5.638, 15.813], [6.096, 2.931, 14.859], [1.032, 0.424, 13.293], [9.1, 7.169, 18.775], [8.867, 4.557, 19.277], [0.741, 4.648, 17.702], [4.257, 7.739, 14.591], [7.298, 8.345, 16.952], [3.731, 1.871, 13.834], [5.835, 9.827, 18.639], [8.771, 10.266, 18.212], [7.102, 0.678, 16.14], [2.715, 5.513, 17.16], [10.319, 6.35, 15.498], [0.446, 1.791, 17.282], [9.26, 5.618, 17.09]]}, "structure_after_r2SCAN": {"cell_angstrom": [10.5, 10.5, 30.0], "elements": "O Si O O O O O O O O O O O Si Si Si O O Si Si O O O O Si Si O Si Si O Si O Si O O O O Si O Si Si O O O Si O O O O O Si O O O O O O O Si O Si O Si O O Si Si Si Si O O O O Hf O O O Hf O O O Hf O O Hf O O Hf Hf O O Hf O O O O Hf O O O O Hf Hf O Hf O Hf Hf O Hf O O O Hf O O Hf O O Hf O O O Hf Hf O Hf O O O O Hf Hf O O Hf O O O O O Hf O O Eu Nb O Nb O Nb O Nb O O O O O O Eu O O O O O Eu O O Eu", "tags": "100110001110111100110010000011100110110001111101011010011110000111001100121121222111221122211111122121222221211212221121221121112212211221112221111111111111111111111111", "positions_angstrom": [[9.67, 7.205, 12.322], [8.002, 7.991, 6.266], [7.133, 3.147, 7.637], [8.041, 6.428, 9.616], [1.114, 6.254, 10.674], [8.863, 3.274, 5.73], [6.727, 7.056, 5.88], [1.797, 2.548, 8.716], [0.964, 8.763, 11.529], [5.412, 6.536, 12.879], [5.999, 5.203, 10.627], [3.029, 1.208, 6.802], [9.453, 9.975, 12.716], [3.642, 2.732, 12.478], [0.426, 3.22, 12.103], [1.498, 7.066, 14.795], [7.755, 9.486, 5.605], [6.931, 1.698, 5.38], [4.942, 5.435, 11.856], [2.235, 9.848, 14.416], [6.109, 5.636, 8.012], [7.339, 0.576, 7.741], [10.499, 3.095, 10.557], [2.779, 5.827, 8.618], [5.842, 5.8, 6.425], [6.678, 1.872, 8.508], [9.803, 2.257, 8.185], [6.895, 0.259, 6.182], [4.59, 8.802, 9.603], [1.637, 6.573, 13.247], [0.468, 6.217, 12.189], [10.271, 7.116, 8.397], [10.006, 3.238, 6.867], [10.065, 0.628, 15.171], [4.608, 4.004, 12.563], [5.298, 10.439, 6.184], [6.715, 1.657, 10.126], [5.604, 0.949, 11.115], [10.113, 4.796, 7.312], [2.876, 5.554, 7.018], [8.895, 7.682, 9.056], [5.0, 9.951, 10.698], [4.142, 1.75, 11.229], [2.553, 0.198, 15.706], [9.887, 8.727, 11.718], [10.128, 2.11, 12.976], [8.03, 8.326, 7.851], [3.568, 5.796, 11.104], [1.516, 6.285, 6.433], [3.529, 9.345, 13.581], [10.284, 0.608, 13.568], [4.183, 9.732, 8.35], [6.211, 0.847, 12.578], [0.881, 2.665, 6.218], [4.234, 6.1, 6.295], [9.108, 8.74, 10.268], [1.19, 8.662, 14.776], [3.145, 8.119, 10.027], [2.591, 6.508, 10.082], [3.01, 3.944, 6.825], [10.464, 6.344, 6.974], [6.355, 4.455, 5.61], [4.367, 0.51, 7.388], [10.519, 4.699, 12.555], [0.733, 0.626, 10.046], [6.459, 6.208, 9.468], [2.219, 2.569, 7.136], [7.271, 3.165, 6.024], [0.408, 2.046, 9.399], [5.693, 7.666, 9.526], [9.401, 7.14, 5.968], [5.075, 1.674, 8.29], [8.327, 9.649, 20.609], [10.009, 9.914, 24.19], [4.765, 9.796, 20.614], [3.534, 10.276, 18.517], [6.509, 8.45, 22.797], [10.194, 5.956, 20.485], [3.009, 0.673, 22.61], [3.01, 3.198, 22.798], [8.26, 0.707, 24.566], [8.31, 8.319, 19.008], [1.506, 4.729, 20.334], [3.033, 2.223, 19.201], [8.258, 7.332, 23.086], [4.758, 5.958, 24.558], [5.098, 8.472, 16.901], [5.04, 3.094, 19.216], [3.01, 9.915, 24.191], [4.76, 8.766, 24.618], [10.007, 0.667, 22.607], [6.549, 0.371, 20.516], [8.202, 1.776, 20.963], [4.258, 3.155, 17.269], [5.075, 0.757, 16.267], [8.268, 6.839, 20.896], [8.148, 2.937, 19.194], [4.76, 0.708, 24.561], [3.01, 8.448, 22.799], [6.337, 9.655, 14.708], [6.51, 5.924, 22.605], [2.93, 6.143, 20.496], [4.759, 2.083, 23.091], [10.009, 3.193, 22.802], [6.509, 4.667, 24.187], [8.256, 3.517, 24.616], [4.758, 7.334, 23.088], [1.074, 3.068, 19.16], [8.258, 8.766, 24.613], [4.722, 8.545, 18.903], [6.514, 1.689, 18.986], [1.26, 3.514, 24.616], [6.816, 4.062, 20.272], [6.51, 9.916, 24.19], [10.011, 8.445, 22.798], [1.256, 5.956, 24.566], [10.107, 0.291, 20.508], [4.722, 7.122, 21.003], [10.013, 5.917, 22.606], [3.014, 0.531, 20.469], [3.004, 5.922, 22.608], [4.76, 3.517, 24.616], [1.212, 1.902, 20.974], [3.238, 1.248, 17.203], [1.259, 7.328, 23.092], [3.251, 7.122, 18.74], [6.354, 5.943, 20.516], [9.133, 2.861, 17.188], [1.26, 8.764, 24.618], [8.259, 5.958, 24.558], [8.07, 5.116, 15.607], [3.009, 4.666, 24.19], [8.258, 2.08, 23.092], [6.78, 3.99, 17.87], [4.426, 4.932, 19.66], [1.26, 2.08, 23.09], [6.509, 3.2, 22.796], [1.239, 7.166, 20.994], [4.839, 1.889, 20.947], [1.362, 9.939, 20.41], [6.512, 0.674, 22.609], [10.009, 4.665, 24.19], [1.257, 0.705, 24.562], [9.921, 1.775, 19.159], [2.358, 10.25, 11.218], [6.759, 9.606, 16.645], [6.49, 7.208, 19.01], [6.558, 4.232, 16.01], [2.971, 6.847, 15.453], [9.799, 1.022, 17.099], [2.062, 2.97, 12.251], [5.6, 1.069, 14.459], [5.238, 5.534, 15.804], [6.539, 2.644, 14.814], [1.403, 0.302, 13.318], [9.762, 6.913, 18.77], [9.652, 4.306, 19.454], [1.394, 4.419, 17.677], [4.873, 7.711, 14.604], [7.998, 8.266, 16.945], [3.93, 1.861, 13.829], [6.564, 9.685, 18.721], [9.661, 9.976, 18.392], [7.889, 0.624, 16.696], [3.32, 5.408, 17.153], [10.918, 6.245, 15.594], [1.211, 1.657, 17.43], [9.82, 5.26, 17.075]]}, "run_times": ["melt and quench of 2 cells with the learned potential PET-MAD, 64 runs (168 atoms): 2,501 to 6,194 s each on 4 vCPUs (AMD EPYC, Intel Xeon).", "r²SCAN relaxation in VASP, 128 runs (168 atoms): 1,434 to 18,487 s each on 16 vCPUs (AMD EPYC, Intel Xeon).", "HSE06 single point in VASP, 4 runs (168 atoms): 1,682 to 2,807 s each on 16 vCPUs (AMD EPYC, Intel Xeon)."]}